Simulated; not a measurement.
{"formula": "Au2Se3", "space_group": "C2/c", "property": "band gap under pressure", "method": {"name": "r²SCAN+rVV10, from cells of slightly less and more volume with the shape and atoms relaxed, at 0 K", "program": "dft", "known_error": "In our tests of r²SCAN on nine mostly stiff crystals without moments, the gap's dE/d ln V was on average 1.0 eV from the measured one and its dE/dP 7 meV per GPa, though a soft crystal's error per GPa can be many times that."}, "notes": ["The slopes leave out spin–orbit coupling, which can change them."], "caution": "Some of these results are doubtful; see the notes after them.", "values": {"gap_slope_with_pressure_meV_per_GPa": 14.3, "gap_slope_with_log_volume_eV": -0.47, "least_direct_gap_slope_with_log_volume_eV": -0.17, "hydrostatic_bulk_modulus_GPa": 33.1}, "structure": {"cell": {"a": 14.227, "b": 5.846, "c": 7.311, "beta": 126.14}, "sites": [["Au", "8f", 0.1619, -0.0084, 0.3119], ["Se", "4e", 0, 0.2272, 0.25], ["Se", "8f", 0.1514, 0.2904, 0.052]], "relaxed_in": "r²SCAN+rVV10", "starting_structure": "a calculated one from the Alexandria database"}, "ground_state": {"method": "r²SCAN+rVV10", "program": "dft", "energy_above_hull_meV_per_atom": 91, "band_gap_eV": 0.13, "band_gap_with_spin_orbit_eV": 0.13, "magnetic_order": "none"}, "notes_on_the_results": {"notes": ["With 1% less and more volume (steps of 0.01 in ln V), and the shape and atoms relaxed, the pressure changes by +0.34 and −0.32 GPa, which is a bulk modulus of 33.1 GPa. Each 1% of volume changes a by −0.03%, b by 0.04% and c by 0.69%, and the angles too.", "The r²SCAN+rVV10 gap changes by +5 meV when squeezed and by −5 meV when stretched, so dE/d ln V is −0.47 eV and dE/dP is 14.3 meV per GPa.", "The least direct gap changes by +1 meV when squeezed and by −2 meV when stretched, so its dE/d ln V is −0.17 eV and its dE/dP is 5.2 meV per GPa.", "In this method a strain lowers the structure's energy, so it is mechanically unstable, and these results are for it with its symmetry kept.", "A slope of under 1 eV in the volume is within the method's error, so even its sign is unsure.", "The remaining notes are on the crystal's structure and ground state.", "The crystal's relaxation moved far from the starting structure.", "In r²SCAN+rVV10, a gap as narrow as this crystal's is often half the real one, or less."]}, "run_times": {"this_property": ["r²SCAN+rVV10 relaxation in a fixed cell, 9 runs (10 atoms, 180 k-points): from 12 s to 55 s (both of those: 3 steps) on 16 vCPUs, summing to 3.2 min.", "r²SCAN+rVV10 single point with band energies, 3 runs (10 atoms, 120 k-points, bands at 158 k-points): 15 to 17 s each on 16 vCPUs, summing to 49 s.", "Together these used 65 vCPU-minutes."]}}